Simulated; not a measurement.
{"formula": "CsTmZnTe3", "space_group": "Cmcm", "property": "point defect", "of": {"defect": "Tm on Zn's site"}, "method": {"name": "r²SCAN+rVV10 supercell at one k-point, searched from several starting structures in PBEsol, corrected for its size, and set against HSE06's band edges, with the 4f electrons of Tm held in the core, as many as Tm³⁺ has", "program": "VASP 6.6.1, with our DFT code for the band edges and the permittivity, and pydefect 0.10.1 for the correction", "known_error": "This sort of defect wasn't checked systematically, but donors' levels deeper than 0.1 eV were 0.4 eV from measured ones on average, and anion vacancies' 0.6 eV; any level at which the 4f shell of Tm gains or loses an electron is missing, and so is any charge that needs one; formation energies were 0.5 eV off for Schottky and Frenkel pairs, nearly all in halides, and a like calculation of neutral oxygen vacancies was 0.8 eV off."}, "notes": ["Charges from +1 to −1 were calculated, in a supercell of 48 atoms whose images lie 10.6 Å apart. There, at one mean-value k-point, away from Γ, VASP relaxed eleven defect structures with PBEsol, and then, with r²SCAN+rVV10, the best at each charge that the defect held. A relaxation stops, often at its first step in the second functional, once it is predicted to gain under 4 meV more in the first or 8 meV in the second, and that gain is counted. One that runs out of steps may have up to 50 meV left. The size correction (after Kumagai and Oba) uses a static permittivity of 7.1 to 13.5 by axis.", "The competing phases have Tm only as trivalent, so a real phase with another valence could raise the defect's least cost.", "Only the nearest neighbours are listed, so longer bonds may be left out.", "The remaining notes are on the crystal's structure and ground state.", "Tm is calculated as trivalent, with its 4f electrons held in the core, so their moment and levels are left out. Its PAW file is pslibrary's, regenerated with an added f projector that was set by agreement with VASP.", "Tm's empty 4f level may really lie below the conduction band, and narrow the gap.", "The gap in r²SCAN+rVV10 is typically 20 to 30% too narrow, by our tests.", "With spin–orbit coupling a gap in r²SCAN+rVV10 is usually too narrow, so it needn't be nearer the real one than the gap without.", "The ground state's values with spin–orbit coupling are our DFT code's without it, plus the changes that VASP finds in r²SCAN, since our DFT code can't add it with our PAW files that hold 4f electrons in the core."], "caution": "Some of these results are doubtful; see the notes after them.", "values": {"host_band_gap_eV": 2.09, "stable_charges": [1, 0], "further_charges_may_be_stable": true, "transition_levels": [{"charges": "+1/0", "above_valence_band_eV": null, "below_conduction_band_eV": null}], "formation_energy_with_fermi_level_at_valence_band_top_eV": {"+1": 0.18, "0": null, "-1": 4.06}, "formation_energy_with_fermi_level_in_mid_gap_eV": 1.22, "growth_for_these_energies": {"favours_the_defect": "most", "chemical_potentials_from_elements_at_0_K_eV": {"Tm": -2.37, "Zn": -0.02}, "in_equilibrium_with": ["solid CsTmTe₂ (structure by analogy)", "solid TmZn₁₂ from the Materials Project", "solid CsTm₃Te₅ (structure by analogy)"]}, "opposite_growth": {"chemical_potentials_from_elements_at_0_K_eV": {"Tm": -4.32, "Zn": -1.0}, "in_equilibrium_with": ["solid ZnTe from the Materials Project", "solid Cs₂Te₅ from the Materials Project", "solid Cs₂Zn₃Te₄ (structure by analogy)"], "adds_to_formation_energy_eV": 0.98}, "unpaired_electrons_outside_4f_shells": {"+1": 0, "0": 1}}, "structure": {"cell": {"a": 4.346, "b": 16.742, "c": 11.509}, "sites": [["Cs", "4c", 0, 0.2549, 0.25], ["Tm", "4a", 0, 0, 0], ["Zn", "4c", 0, 0.5401, 0.25], ["Te", "4c", 0, 0.9419, 0.25], ["Te", "8f", 0, 0.3784, 0.5547]], "relaxed_in": "r²SCAN+rVV10", "starting_structure": "a measured one from the Crystallography Open Database"}, "ground_state": {"method": "r²SCAN+rVV10", "program": "our DFT code", "energy_above_hull_meV_per_atom": 0, "magnetic_order_without_4f_moments": "none"}, "notes_on_the_results": {"notes": ["Aligned by the mean electrostatic potential, HSE06's valence-band top lies 0.22 eV below r²SCAN+rVV10's, and its conduction-band bottom 0.16 eV above r²SCAN+rVV10's, whose gap is 1.71 eV with the supercell's settings. These values leave out spin–orbit coupling, which narrows the ground state's gap by 0.24 eV. The 4f electrons of Tm are held in the core, so any band edge, level or trapping that they would bring is left out. Unless it is said below, a deep level stays put while those edges move, so its depth changes by that edge's shift.", "It isn't known whether the defect can turn negative.", "At a charge of +1, it has 4 Te at 2.84 Å, where Zn had 4 Te at 2.63 to 2.72 Å. At a charge of 0 the defect has the localised electron. 36% of its orbital is on one Tm, with 44% in all on four more Tm nearby. The first Tm's 4 bonds to Te, of 2.84 Å, lengthen by 0.04 Å. Farther out, four Tm at 3.77 Å move most, by 0.08 to 0.11 Å inwards.", "The following capture's numbers are only for information, and aren't settled, since the energy of one of its two charges isn't. At a charge of 0 the defect can capture a hole from the valence-band top, which frees 1.63 eV. The atoms then move, by 3.3 amu^½ Å in mass-weighted distance, and give 0.29 eV to phonons, so the emission peaks at 1.34 eV. Of that relaxation, 0.13 eV is the correction for the cell's size, mostly for the ions' polarisation beyond it. The motion and its forces are only those within the cell. By the forces that set off that motion, the phonons' mean energy is 14 meV, and so the Huang–Rhys factor is 20. That makes the band 0.15 eV wide at half its height in the cold, and 0.29 eV at 300 K. The two states' parabolas cross 1.6 eV up, which is the classical barrier to capture without light. Any error in HSE06's gap passes into these energies.", "At a charge of 0 the electron is loosely trapped. In our tests such ones came out up to 1.1 eV deeper than in HSE06, so that charge's energy and levels aren't settled.", "These numbers aren't settled, and are only for information. With the Fermi level at the valence-band top, the formation energy came out at 1.81 eV at a charge of 0. A localised carrier's energy is from an orbital of the distorted cell without it, and moves with its band edge from r²SCAN to HSE06. Counted from the valence-band top, the runs put the level (+1/0) at 1.63 eV.", "The remaining notes are on the crystal's structure and ground state.", "The ground state's band edges weren't searched for again with spin–orbit coupling, so its gap with that may be too wide."]}, "run_times": {"this_property": ["Our DFT code, r²SCAN single point, 2 runs (12 atoms): 7 s (24 k-points) and 13 s (120 k-points) on 4 vCPUs (AMD EPYC).", "Our DFT code, r²SCAN single point with band energies (12 atoms, 24 k-points, bands at 49 k-points): 9 s on 16 vCPUs (Intel Xeon).", "Our DFT code, r²SCAN single point with band energies, 2 runs (12 atoms): 7 s (24 k-points, bands at 8 k-points) and 18 s (81 k-points, bands at 4 k-points) on 4 vCPUs.", "Our DFT code, HSE06 single point with band energies (12 atoms, 24 k-points, bands at 1 k-point): 2.1 min on 16 vCPUs (Intel Xeon).", "Our DFT code, r²SCAN DFPT Γ-point phonons, permittivity and Born charges with their ground state (12 atoms, 48 k-points, 768-point k-mesh for the field's response in a reduced basis): 4.2 min on one H100 GPU.", "pydefect, finite-size charge corrections, 15 runs: 2 to 3 s each on 4 vCPUs, summing to 35 s.", "Its runs, timed or not, include those on the perfect crystal, and any on an element, but not those behind its hull of competing phases."]}}